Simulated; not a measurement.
{"material": "amorphous Ta₇₈Nb₁₂Hf₁₀ oxide", "family": "optical oxide films and glasses", "design": {"base": "Ta", "second": "Hf", "second_percent": 10, "third": "Nb", "third_percent": 12, "fourth": null, "fourth_percent": 0}, "nominal_atomic_percent": {"Hf": 2.9, "Nb": 3.48, "O": 71.01, "Ta": 22.61}, "method": "One cell of this glass, which learned potentials quenched from the melt and DFT then relaxed. One cell's values scatter about the glass's. Springs kept the hot anions from pairing. So fast a quench leaves more disorder than a real glass has, and the composition may really crystallise or unmix. VASP then calculated the cells in r²SCAN+rVV10 at one k-point, without spin. A cell counts as relaxed if no force is over 0.15 eV/Å. A learned potential proposes how the ions follow a strain or a field, and directions in which it slides are pinned. That can leave one cell's modulus a fifth too high. The moduli are Voigt's averages, an upper bound. Neighbours are counted within 1.32 times the cation's usual distance to its three nearest anions, and their means are over the cations. The mean bond length averages each kind of bond's median. The formation energy is from the elements' crystals and molecules, whose runs had their own cutoff and k-meshes, with no correction. The electrons' responses are plain r²SCAN's. The spectrum is of independent electrons on a finer mesh, with the empty bands raised by HSE06's shift. Tauc's line is fitted where α is 30,000 to 200,000 per cm, and no gap is given where it ends well below the cells' lowest transitions. The index is at 633 nm, from ε∞ in a finite field, with that spectrum's dispersion.", "check_against_measurements": {"summary": "Against measurements on dense films and bulk glasses of oxides and oxynitrides, this method's mean error, and its root-mean-square error in a change, were: density 1% low and 5% (45 cases); Young's modulus 18% low and 21% (29 cases); index 1% high and 3% (34 cases); dielectric constant κ 3% low and 37% (76 cases); Tauc gap 13% low and 23% (31 cases, and 1 with no value). Over amorphous materials of all sorts, they were 1% high and 2% for 50 bond lengths, and 1% high and 13% for 53 coordination numbers. No formation energy or thermal conductivity was compared.", "properties": {"density": {"bar": "met", "least_change_taken_as_resolved": "12%"}, "Young's modulus": {"bar": "missed, with an error in a change of 21% (23% among films), against a bar of 11% and 64% for predicting no change", "least_change_taken_as_resolved": "26%"}, "refractive index": {"bar": "missed, with an error in a change of 4.1% among films, against a bar of 3.5% and 19% for predicting no change", "least_change_taken_as_resolved": "7%"}, "dielectric constant κ": {"bar": "missed, with an error in a change of 37% (45% among films), against a bar of 15% and 90% for predicting no change", "least_change_taken_as_resolved": "57%"}, "Tauc gap": {"bar": "missed, with an error in a change of 23%, against a bar of 9% and 39% for predicting no change", "least_change_taken_as_resolved": "26%"}, "mean bond length": {"bar": "missed, with an error in a change of 2.7% among films, against a bar of 2% and 22% for predicting no change", "least_change_taken_as_resolved": "4%"}, "mean coordination number": {"bar": "missed, with an error in a change of 13% (15% among films), against a bar of 10% and 69% for predicting no change", "least_change_taken_as_resolved": "17%"}}}, "atoms_in_the_cell": {"Hf": 3, "Nb": 3, "O": 71, "Ta": 23}, "density_g_per_cm3": 7.109, "youngs_modulus_gpa": 82.339, "mean_coordination": 5.586, "mean_bond_length_angstrom": 1.98, "formation_energy_ev_per_atom": -3.06, "static_dielectric_constant": 16.29, "refractive_index": 2.073, "tauc_gap_ev": 4.681, "bulk_modulus_gpa": 56.059, "shear_modulus_gpa": 32.799, "electronic_dielectric_constant": 4.123, "hse06_gap_between_levels_at_gamma_ev": 4.455, "failures": [], "structure_from_the_learned_potential": {"cubic_cell_side_angstrom": 11.36, "positions_angstrom": {"Hf": [[2.515, 10.294, 9.805], [2.973, 4.548, 9.192], [3.718, 10.18, 6.724]], "Nb": [[4.948, 8.918, 0.736], [10.895, 8.42, 6.873], [4.59, 7.838, 4.58]], "O": [[4.057, 3.823, 7.665], [2.362, 9.637, 7.976], [1.421, 5.199, 7.651], [9.009, 6.691, 4.587], [9.725, 1.533, 9.56], [2.751, 1.108, 2.119], [0.385, 7.59, 8.227], [11.275, 7.671, 1.757], [6.326, 10.091, 0.594], [10.607, 6.596, 10.544], [3.461, 3.454, 10.792], [0.2, 1.623, 7.146], [1.348, 8.829, 10.799], [5.904, 9.109, 3.673], [4.007, 9.031, 10.59], [7.332, 2.663, 0.997], [1.319, 9.915, 2.656], [7.954, 9.666, 5.146], [6.51, 1.419, 10.064], [8.522, 8.706, 0.013], [10.883, 4.283, 5.664], [4.757, 0.237, 3.779], [6.017, 7.3, 0.535], [9.085, 8.594, 7.332], [10.089, 4.903, 2.923], [0.798, 2.206, 11.065], [10.83, 3.901, 8.787], [7.354, 4.166, 5.037], [7.512, 11.117, 2.759], [0.013, 10.232, 6.905], [2.25, 3.151, 5.777], [4.206, 6.159, 8.769], [4.213, 4.719, 2.956], [10.223, 10.502, 1.496], [4.133, 8.058, 6.524], [1.198, 5.626, 3.817], [7.867, 3.612, 9.573], [10.658, 10.14, 4.425], [6.243, 6.74, 3.603], [0.806, 0.015, 9.441], [8.494, 5.774, 1.075], [5.737, 1.845, 7.3], [4.97, 3.135, 4.836], [1.77, 2.874, 8.613], [9.99, 1.387, 5.151], [8.764, 8.728, 2.725], [8.471, 0.327, 0.078], [2.37, 6.563, 1.093], [9.606, 3.267, 0.387], [1.546, 0.363, 4.55], [6.827, 4.481, 2.545], [3.397, 9.605, 4.738], [7.186, 1.175, 5.161], [6.686, 7.704, 5.883], [4.847, 5.957, 5.517], [5.793, 10.367, 6.247], [3.423, 7.147, 3.451], [6.242, 8.172, 8.235], [3.015, 0.62, 10.884], [8.7, 3.26, 6.985], [3.427, 0.771, 6.406], [9.711, 5.959, 7.74], [11.294, 7.464, 5.327], [1.997, 3.754, 1.709], [3.788, 9.713, 1.982], [8.816, 2.762, 3.355], [1.531, 5.771, 10.153], [4.455, 10.916, 8.702], [6.678, 5.329, 7.428], [7.865, 6.213, 9.619], [7.509, 10.773, 8.206]], "Ta": [[11.359, 0.212, 5.542], [10.919, 9.34, 2.7], [2.534, 5.321, 2.514], [2.912, 10.953, 3.216], [2.496, 2.175, 0.454], [8.41, 2.561, 5.19], [11.261, 5.746, 8.92], [10.754, 5.684, 4.417], [5.825, 4.769, 4.059], [8.572, 3.925, 1.86], [0.861, 3.48, 6.895], [0.172, 1.714, 9.296], [0.848, 7.229, 0.118], [8.272, 4.718, 8.144], [7.798, 6.968, 11.259], [7.312, 9.232, 7.047], [8.271, 2.183, 10.804], [4.126, 2.526, 6.345], [6.031, 0.54, 8.562], [6.427, 10.978, 4.294], [8.25, 10.274, 1.171], [5.299, 6.683, 7.39], [7.703, 7.922, 4.136]]}}, "structure_relaxed_by_dft": {"cubic_cell_side_angstrom": 11.26, "positions_angstrom": {"Hf": [[2.565, 10.088, 9.839], [2.62, 4.604, 9.034], [3.619, 9.948, 6.779]], "Nb": [[5.097, 8.705, 0.713], [10.885, 8.972, 6.218], [4.449, 7.728, 4.565]], "O": [[3.596, 3.656, 7.54], [2.455, 9.213, 8.115], [1.136, 5.092, 7.513], [8.93, 6.553, 4.419], [9.592, 1.473, 9.609], [3.294, 1.046, 1.898], [0.368, 7.645, 7.299], [11.158, 7.557, 1.887], [6.325, 9.994, 0.445], [10.351, 6.915, 10.266], [3.223, 3.555, 10.622], [11.186, 1.471, 7.464], [1.373, 8.792, 10.984], [5.794, 9.019, 3.865], [4.008, 8.763, 10.565], [7.096, 3.005, 0.873], [1.567, 9.886, 2.551], [7.961, 9.433, 5.05], [6.312, 1.338, 9.957], [8.608, 8.799, 11.087], [10.791, 4.701, 5.583], [4.809, 0.316, 4.105], [6.277, 7.191, 0.44], [9.29, 9.067, 7.149], [10.199, 4.685, 2.812], [0.765, 1.934, 0.005], [10.314, 4.373, 8.645], [7.047, 3.599, 5.148], [7.35, 10.991, 2.77], [0.674, 10.382, 6.757], [1.586, 2.704, 5.963], [4.131, 5.975, 8.659], [4.4, 4.655, 2.712], [10.05, 10.213, 1.882], [4.104, 7.907, 6.532], [1.37, 5.502, 3.811], [7.72, 3.324, 9.18], [10.918, 10.36, 4.588], [5.992, 6.625, 3.622], [0.728, 10.946, 9.511], [8.678, 5.813, 1.147], [5.257, 1.616, 7.064], [4.435, 3.154, 4.797], [1.193, 2.998, 8.784], [10.495, 1.852, 5.151], [8.054, 8.447, 2.408], [8.375, 0.489, 0.326], [2.187, 6.248, 0.976], [9.467, 3.248, 0.309], [1.866, 0.629, 4.158], [7.052, 4.588, 2.867], [3.324, 9.474, 4.755], [7.608, 0.847, 5.393], [6.668, 7.557, 5.923], [4.776, 5.81, 5.527], [5.783, 10.173, 6.361], [3.363, 7.023, 3.344], [6.384, 7.961, 8.29], [3.034, 0.675, 10.574], [9.128, 3.341, 6.793], [2.77, 0.576, 6.546], [9.318, 6.36, 7.609], [11.14, 7.873, 4.528], [2.076, 3.502, 1.861], [4.044, 9.54, 2.041], [8.724, 2.585, 3.254], [1.335, 6.062, 9.83], [4.412, 10.675, 8.666], [6.632, 5.167, 7.312], [7.867, 5.877, 9.654], [7.433, 10.624, 8.239]], "Ta": [[0.726, 0.757, 5.646], [11.197, 9.252, 2.971], [2.611, 5.167, 2.454], [3.221, 10.922, 3.142], [2.566, 2.137, 0.427], [8.546, 2.429, 5.1], [11.031, 6.22, 8.484], [10.76, 5.805, 4.128], [5.674, 4.614, 4.147], [8.549, 3.946, 1.847], [0.036, 3.433, 7.05], [0.148, 1.415, 9.484], [0.708, 7.19, 0.152], [8.284, 4.723, 8.089], [8.081, 6.956, 11.122], [7.345, 9.087, 7.05], [8.05, 2.194, 10.714], [3.63, 2.375, 6.27], [5.912, 0.47, 8.417], [6.519, 10.817, 4.4], [8.228, 10.139, 1.18], [5.322, 6.565, 7.38], [7.525, 7.723, 4.042]]}}, "run_times": ["melt and quench on the learned potential PET-MAD-S 1.6 (with VASP's single points, to correct its pressure), 6 runs (97 to 100 atoms): 7,383 to 8,050 s each on 4 vCPUs (AMD EPYC).", "r²SCAN+rVV10 relaxation in VASP, 6 runs (97 to 100 atoms): 326 to 2,452 s each on 16 vCPUs (AMD EPYC, Intel Xeon).", "r²SCAN response to a field in VASP, 4 runs (100 atoms): 2,120 to 3,457 s each on 16 vCPUs (AMD EPYC, Intel Xeon).", "r²SCAN+rVV10 force constants in VASP, 4 runs (100 atoms): 543 to 998 s each on 16 vCPUs (AMD EPYC, Intel Xeon).", "r²SCAN+rVV10 elastic constants in VASP, 6 runs (97 to 100 atoms): 837 to 2,438 s each on 16 vCPUs (AMD EPYC, Intel Xeon).", "HSE06 levels in VASP, 4 runs (100 atoms): 285 to 459 s each on 16 vCPUs (AMD EPYC, Intel Xeon).", "r²SCAN optical spectrum in VASP, 4 runs (100 atoms): 894 to 1,179 s each on 16 vCPUs (AMD EPYC).", "r²SCAN response to a field in VASP (again, by damped steps, as the Born charges had missed their sum rule) (100 atoms): 4,598 s on 16 vCPUs (AMD EPYC)."]}